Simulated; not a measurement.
{"formula": "C14H10O2", "space_group": "P-1", "property": "relaxed structure and formation energy", "method": {"name": "r²SCAN+rVV10", "program": "dft", "known_error": "On molecular and organic crystals with hydrogen in our tests, none with a Hubbard U, it put 14 formation energies 0.1 eV per atom below their measured enthalpies, and made volumes 5% too small, on average. Its competing phases and elements may have used any of our builds. Put on one zero, their energies agreed within 0.13 meV per atom in nine of ten, but about one magnetic run in fifty ended in another state."}, "notes": ["The hull is built from a list of measured and predicted phases of these elements, in the same method. Most of those were relaxed by a learned potential and then loosely by DFT, which in a few left the potential's cell as it was.", "The formation energy leaves out zero-point energy, which matters with so much hydrogen.", "The cohesive energy is relative to free atoms, and not to free molecules.", "An organic compound can lie far above the hull and still keep, since its bonds change only over high barriers.", "The groups are judged by their atoms' distances, and leave out bonds to metals.", "A label such as C1 counts that element's sites, in the structure's order.", "The formation energy is relative to graphite, H₂ molecules and O₂ molecules.", "Our list of phases has no other structure of this formula, so none was compared."], "caution": "Some of these results are doubtful; see the notes after them.", "values": {"formation_energy_eV_per_atom": -0.127, "energy_above_hull_meV_per_atom": 193, "cohesive_energy_eV_per_atom": 5.4, "band_gap_eV": 1.94, "gap_is_direct": false, "least_direct_gap_eV": 1.98, "density_g_per_cm3": 1.47, "volume_Å3_per_atom": 9.12, "magnetic_order": "none", "covalent_groups_of_non_metals_per_formula_unit": {"C14H10O2": 1}, "dimensions_of_bonding": 0, "is_polar": false, "nearest_neighbours_Å": {"C–H": 1.08, "C–O": 1.21, "C–C": 1.38}, "neighbours": {"C1 and C14": "3 H at 1.09 to 1.10 Å and 1 C at 1.49 Å", "C2, C4, C7, C8, C10 and C11": "3 C at 1.39 to 1.49 Å", "C3 and C6": "1 O at 1.21 to 1.22 Å and 2 C at 1.46 to 1.58 Å", "C5, C9, C12 and C13": "1 H at 1.08 to 1.09 Å and 2 C at 1.38 to 1.42 Å (C–C–C 120 to 123°)", "H1, H2, H3, H4, H5, H6, H7, H8, H9 and H10": "1 C at 1.08 to 1.10 Å", "O1 and O2": "1 C at 1.21 to 1.22 Å"}, "lowest_mixture_of_other_formulas": [{"formula": "C", "share_of_atoms": 0.481}, {"formula": "CH4", "space_group": "I-43m", "share_of_atoms": 0.288, "formation_energy_eV_per_atom": -0.258, "structure_is_from": "the Materials Project"}, {"formula": "H2O", "space_group": "R-3", "share_of_atoms": 0.231, "formation_energy_eV_per_atom": -1.067, "structure_is_from": "the Materials Project"}], "energy_above_that_mixture_meV_per_atom": 193}, "structure": {"cell": {"a": 7.22, "b": 8.796, "c": 9.162, "alpha": 68.99, "beta": 84.75, "gamma": 61.31}, "sites": [["C", "2i", 0.1917, 0.3566, 0.2246], ["C", "2i", 0.2229, 0.1788, 0.3482], ["C", "2i", 0.2315, 0.2585, 0.5949], ["C", "2i", 0.2322, 0.1484, 0.5071], ["C", "2i", 0.2431, 0.0323, 0.3052], ["C", "2i", 0.2453, 0.1387, 0.7743], ["C", "2i", 0.253, 0.9793, 0.6186], ["C", "2i", 0.258, -0.0332, 0.7766], ["C", "2i", 0.2642, 0.867, 0.4137], ["C", "2i", 0.268, 0.8357, 0.5762], ["C", "2i", 0.2731, 0.8097, 0.8974], ["C", "2i", 0.2833, 0.6765, 0.7001], ["C", "2i", 0.2839, 0.6667, 0.8541], ["C", "2i", 0.28, 0.7897, 0.0659], ["H", "2i", 0.0417, 0.4731, 0.2317], ["H", "2i", 0.148, 0.91, 0.0848], ["H", "2i", 0.1912, 0.3497, 0.1081], ["H", "2i", 0.2733, 0.6651, 0.1417], ["H", "2i", 0.2398, 0.055, 0.1808], ["H", "2i", 0.2789, 0.7585, 0.3756], ["H", "2i", 0.2911, 0.5628, 0.6736], ["H", "2i", 0.294, 0.5436, 0.9467], ["H", "2i", 0.3176, 0.3858, 0.241], ["H", "2i", 0.4257, 0.7823, 0.1016], ["O", "2i", 0.2269, 0.4079, 0.5502], ["O", "2i", 0.244, 0.19, 0.8814]], "relaxed_in": "r²SCAN+rVV10", "before_relaxation": {"source": "a measured one from the Crystallography Open Database", "space_group": "P-1", "cell": {"a": 7.542, "b": 8.556, "c": 9.893, "alpha": 67.89, "beta": 88.31, "gamma": 64}, "sites": [["C", "2i", 0.2035, 0.3548, 0.2109], ["C", "2i", 0.2279, 0.1788, 0.3403], ["C", "2i", 0.2338, 0.2914, 0.5503], ["C", "2i", 0.2353, 0.1644, 0.483], ["C", "2i", 0.2406, 0.0208, 0.3186], ["C", "2i", 0.2471, 0.1835, 0.7207], ["C", "2i", 0.2512, 0.9976, 0.6006], ["C", "2i", 0.2574, 0.0001, 0.7418], ["C", "2i", 0.2578, 0.8581, 0.4314], ["C", "2i", 0.2626, 0.8414, 0.5784], ["C", "2i", 0.2717, 0.8462, 0.8656], ["C", "2i", 0.2759, 0.6858, 0.7062], ["C", "2i", 0.2795, 0.6911, 0.8417], ["C", "2i", 0.2815, 0.8401, 0.0194], ["H", "2i", 0.0716, 0.4561, 0.1968], ["H", "2i", 0.2085, 0.9667, 0.0151], ["H", "2i", 0.2227, 0.3295, 0.1235], ["H", "2i", 0.2237, 0.7627, 0.0792], ["H", "2i", 0.2371, 0.0273, 0.2226], ["H", "2i", 0.2663, 0.7579, 0.4105], ["H", "2i", 0.2823, 0.5791, 0.6974], ["H", "2i", 0.2875, 0.5866, 0.9231], ["H", "2i", 0.3008, 0.3912, 0.2297], ["H", "2i", 0.4185, 0.7871, 0.062], ["O", "2i", 0.225, 0.4475, 0.4947], ["O", "2i", 0.249, 0.2484, 0.8104]]}}, "measured": ["The calculation began from the structure of COD 2231295 (He, Acta Crystallographica E, 2011, doi:10.1107/S1600536811028479)."], "notes_on_the_results": {"notes": ["DFT reaches this structure both by itself and after a learned potential has taken the relaxation's first steps. No distortion of lower symmetry was looked for, except any that an order of spins or orbitals brings, so the crystal may be unstable against one.", "The crystal's relaxation moved far from the starting structure.", "Its volume ends 10% smaller and its cell's c ends 7% shorter than in the measured structure from which it began. The calculation leaves out thermal and zero-point expansion.", "The strongest bonds, judged by their lengths, form separate C₁₄H₁₀O₂ groups, and the shortest contact between those is H–H at 2.14 Å. Between atoms other than H it is O–O at 2.93 Å.", "No moments survive from a start with parallel spins.", "The band gap is indirect, from the zone-boundary point k = (0, 0.5, 0.5) to the zone-boundary point k = (0.5, 0, −0.5). The least direct gap lies at a point near k = (0.32, 0.64, 0.45). Here k is in the reciprocal axes of the conventional cell.", "In our tests on crystals of molecules, so narrow a gap in r²SCAN+rVV10 was typically 25 to 40% narrower than HSE06's, which may itself be too narrow."]}, "run_times": {"relaxation_and_ground_state": ["The learned potential PET-MAD, first guess at the structure, which DFT may not use (52 atoms): 37 s on 4 vCPUs (Intel Xeon).", "r²SCAN+rVV10 single point, 2 runs (52 atoms, 3×3×3 k-mesh, spin-polarised): 18 to 22 s each on 16 vCPUs (Intel Xeon).", "r²SCAN+rVV10 relaxation, 5 runs (52 atoms): from 16 s (24 k-points, 2 steps) to 67 s (3×3×3 k-mesh, 22 steps) on 16 vCPUs, summing to 2.9 min.", "r²SCAN+rVV10 single point with band energies, 3 runs (52 atoms, 24 k-points): from 13 s (bands at 30 k-points) to 27 s (bands at 74 k-points) on 16 vCPUs (Intel Xeon), summing to 63 s.", "Together these used 77 vCPU-minutes."]}}